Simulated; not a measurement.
{"formula": "NaZnSbSe3", "space_group": "P2_1/m", "property": "Mössbauer parameters", "of": {"nucleus": "121Sb"}, "method": {"name": "r²SCAN+rVV10", "program": "dft", "known_error": "In our tests its isomer shifts missed 16 measured ones by 0.5 mm/s on average, and its quadrupole couplings missed 83 measured ones of various elements, three of them Sb's, by 10% in the median."}, "notes": ["The parameters are for atoms at rest. Velocities are for the γ ray of 37.13 keV. The coupling is eQVzz, for the ground level's tabulated quadrupole moment Q of −543 mb (Stone, IAEA, INDC(NDS)-0833, 2021).", "The isomer shift is against InSb, from the density at the nucleus by a straight line that is fitted to the measured shifts of 16 sites. In our tests that line put InSb itself at +0.47 mm/s, and not at zero. How well it ranks similar crystals hasn't been tested.", "Spin–orbit coupling is left out, which can move the gradients at and beside Sb. In our tests it moved some heavy elements' by next to nothing, and Bi's in Bi₂Se₃ by over half.", "The remaining notes are on the crystal's structure and ground state.", "The gap in r²SCAN+rVV10 is typically 20 to 30% too narrow, by our tests."], "values": {"sites": {"Sb": {"isomer_shift_mm_per_s": -6.79, "quadrupole_coupling_mm_per_s": 7.61, "Vzz_1e21_V_per_m2": -17.4, "asymmetry": 0.14, "Vzz_axis": "along c (towards a neighbouring Se)"}}}, "structure": {"cell": {"a": 8.651, "b": 4.006, "c": 9.23, "beta": 96.8}, "sites": [["Na", "2e", 0.1613, 0.25, 0.214], ["Zn", "2e", 0.0908, 0.25, 0.5943], ["Sb", "2e", 0.6492, 0.25, 0.147], ["Se", "2e", 0.1236, 0.25, 0.8632], ["Se", "2e", 0.6034, 0.25, 0.8644], ["Se", "2e", 0.8009, 0.25, 0.5145]], "relaxed_in": "r²SCAN+rVV10", "starting_structure": "a calculated one from the Alexandria database"}, "ground_state": {"method": "r²SCAN+rVV10", "program": "dft", "energy_above_hull_meV_per_atom": 76, "magnetic_order": "none"}, "notes_on_the_results": {"notes": ["By Löwdin's projections, Sb's valence shell holds 1.91 s and 2.44 p electrons, of which the p orbital along the axis of Vzz holds 0.87 electrons, and the two across it 0.78 each on average. These counts move charge from anions to cations, so they compare only between sites with like neighbours, and to about 0.03 electron. In our tests an imbalance of under 0.2 electron followed the gradient poorly. In a few test crystals an s electron was worth about −19 mm/s of shift, and a p electron +1."]}, "run_times": {"this_property": ["r²SCAN+rVV10 single point with electric field gradients (12 atoms, 120 k-points): 16 s on 16 vCPUs (Intel Xeon).", "r²SCAN+rVV10 single point (12 atoms, 120 k-points): 21 s on 16 vCPUs (Intel Xeon).", "Together these used 9.9 vCPU-minutes."]}}